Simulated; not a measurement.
{"formula": "Al8SbAs7", "space_group": "F-43m", "property": "a dopant's or impurity's charge states, levels and formation energy", "of": {"defect": "interstitial Ar"}, "series": ["Guests between the atoms in Al8SbAs7 (F-43m)", "Ar between the atoms in different crystals"], "results": {"r²SCAN": {"method": {"name": "r²SCAN supercell at one k-point, searched from several starting structures in PBEsol, corrected for its size, and set against HSE06's band edges, with the energies of the states that are stable or nearly so from a larger supercell of 128 atoms at four k-points", "program": "VASP 6.6.1 for the supercells and the alignment of the band edges, and our DFT code for the host's permittivities, gap in HSE06 and competing phases, with our own scripts for the search, the relaxations and the size correction", "known_error": "As it's run here, against 10 measured levels of interstitials (all in Si or Ge), this method was 0.08 eV off on average, or 7% of the gap (18% at worst), where guessing mid-gap is 27% off. Any that it didn't find in the gap (2) count as at its edge. That passed our mark. The tests of the method as it's run here weren't blind: the calculation, and our rules for which values count, were refined after results on those cases had been seen, though nothing was fitted to them. Formation energies were checked only for 8 interstitial 3d metals in Si, and were 0.43 eV (16%) from measured ones on average, and mostly too low.", "formation_energies": "They are VASP's, all lowered by 0.02 eV, which is our DFT code's difference from it on single points at a charge of 0, each with its own elements. That is because VASP's PAW files here are lighter."}, "values": {"host_band_gap_in_HSE06_eV": 1.65, "stable_charges": [0], "transition_levels": [], "formation_energy_with_fermi_level_at_valence_band_top_eV": {"0": 4.2}, "formation_energy_with_fermi_level_in_mid_gap_eV": 4.2, "growth_for_these_energies": {"favours_the_defect": "most", "chemical_potentials_from_elements_at_0_K_eV": {"Ar": 0.0}, "in_equilibrium_with": ["elemental Ar"]}}, "bader_charges": {"method": "Bader's partition of r²SCAN's density in our DFT code, on VASP's structures and spins, in units of e. They are usually much smaller than formal charges.", "by_the_cell's_charge": {"0": {"guest": -0.23, "nearest_neighbours": [{"element": "Al", "count": 4, "mean_charge": 2.03, "in_the_perfect_crystal": 2.09}, {"element": "As", "count": 6, "mean_charge": -2.02, "in_the_perfect_crystal": -2.09}]}}}, "second_code": {"method": "Our DFT code repeated the stable states in r²SCAN as single points on VASP's structures and spins, with its own PAW files and its own energies of the elements. It then searched each for a lower electronic state, with the spin free and the atoms held. The structures, the band edges, any change in a larger supercell and any hydrogen-like estimate are taken from the first calculation, so those aren't checked.", "formation_energy_from_the_elements_in_mid_gap": {"VASP_eV": 4.22, "dft_eV": 4.2, "difference_as_percent": -0.5}, "search_by_charge": {"0": "It found no state more than 0.05 eV lower."}}}, "HSE06": {"method": {"name": "HSE06 supercell at one k-point, with the atoms relaxed from where r²SCAN left them after a search in PBEsol, and corrected for its size, with r²SCAN's changes of energy in a larger supercell of 128 atoms at four k-points", "program": "Our DFT code, after the semilocal runs in VASP 6.6.1, with our own scripts for the search, the relaxations and the size correction", "known_error": "As it's run here, against 9 measured levels of interstitials (all in Si or Ge), this method was 0.13 eV off on average, or 12% of the gap (28% at worst), where guessing mid-gap is 26% off. Any that it didn't find in the gap (2) count as at its edge. That missed our pass mark, since it lacked over a fifth of the levels. It gave no value for 1 more. The tests of the method as it's run here weren't blind: the calculation, and our rules for which values count, were refined after results on those cases had been seen, though nothing was fitted to them."}, "values": {"host_band_gap_eV": 1.66, "stable_charges": [0], "transition_levels": []}}, "DD-RSH-CAM": {"method": {"name": "DD-RSH-CAM supercell at one k-point, with the atoms relaxed from where r²SCAN left them after a search in PBEsol, and corrected for its size, with r²SCAN's changes of energy in a larger supercell of 128 atoms at four k-points", "program": "Our DFT code, after the semilocal runs in VASP 6.6.1, with our own scripts for the search, the relaxations and the size correction", "known_error": "As it's run here, against 9 measured levels of interstitials (all in Si or Ge), this method was 0.23 eV off on average, or 20% of the gap (54% at worst), and mostly too high, where guessing mid-gap is 26% off. Any that it didn't find in the gap (2) count as at its edge. That missed our pass mark, since it lacked over a fifth of the levels. It gave no value for 1 more. The tests of the method as it's run here weren't blind: the calculation, and our rules for which values count, were refined after results on those cases had been seen, though nothing was fitted to them."}, "values": {"host_band_gap_eV": 1.78, "stable_charges": [0], "transition_levels": []}}}, "agreement": "The functionals r²SCAN, HSE06 and DD-RSH-CAM agree that this defect stays neutral, with no donor or acceptor level. These results aren't independent: the hybrids start from r²SCAN's structures and spins, or from each other's, and try no other charge, and r²SCAN takes HSE06's band edges.", "formation_energy_from_the_elements_in_mid_gap": {"about": "The guest comes from its element at 0 K, and any atom that it replaces returns to its own, so no compound limits their chemical potentials. The Fermi level is in the middle of HSE06's gap, and each method has its own lowest charge there. The elements have r²SCAN's structures and magnetic orders in each method, but for weak moments and moves worth under 0.05 eV, and any change that r²SCAN found in a larger supercell is added in each. Unless it's noted otherwise, the r²SCAN and rev-vdW-DF2 values are VASP's, shifted by our DFT code's difference from it on single points in r²SCAN. The HSE06 value comes from the same code and supercells as its levels, with no dispersion forces. The rev-vdW-DF2 value comes from single points in VASP on r²SCAN's structures and spins, at each charge within 0.5 eV of the lowest in r²SCAN. HSE06's and rev-vdW-DF2's formation energies haven't been checked against measurements.", "r²SCAN": {"program": "VASP, shifted towards our DFT code", "charge": 0, "energy_eV": 4.2}, "HSE06": {"program": "our DFT code", "charge": 0, "energy_eV": 4.22, "by_charge_with_fermi_level_at_valence_band_top_eV": {"0": 4.22}}, "rev-vdW-DF2": {"program": "VASP, shifted towards our DFT code", "charge": 0, "energy_eV": 3.82}, "agreement": {"on_the_sign": "they agree", "spread_eV": 0.4, "spread_as_percent_of_the_mean_size": 10}}, "explaining_quantities": {"about": "These are for the first supercell, and the charges that came out stable, except those whose energy is only an estimate. Each functional relaxes from the last one's structure, and stops once it's predicted to gain under 8 meV more (16 in r²SCAN, after its first step), so distances may be a few hundredths of an Å off its own minimum, or still the last one's. One k-point can split bonds that should be equal, by as much as 6% for a soft centre in a narrow gap, and so a splitting of that size doesn't show a real distortion. A guest's move off its site may be false too. Orbitals are Kohn–Sham ones at the supercell's one k-point, which misses the band edges, and count from that functional's own valence-band top with no correction for the cell's charge, so they aren't transition levels. The nearest atoms needn't all be bonded.", "host_band_edges_on_r²SCAN's_structure_with_the_mean_potentials_aligned": {"r²SCAN": {"valence_band_top_eV": 0.0, "conduction_band_bottom_eV": 1.37}, "HSE06": {"valence_band_top_eV": -0.25, "conduction_band_bottom_eV": 1.4}}, "host_static_permittivity_in_r²SCAN_principal_values": [10.5, 10.5, 10.5], "r²SCAN": {"moments_and_shares": "within VASP's atomic spheres", "by_charge": {"0": {"no_atom_moved_in_this_functional": true, "nearest_atoms_Å": {"Al": [2.62, 2.63, 2.64, 2.65], "As": [2.95, 2.96, 2.97, 2.97, 2.97, 2.99]}, "largest_move_of_a_host_atom_Å": 0.15, "the_cell's_moment_μB": 0, "highest_filled_orbital": {"eV": -0.15, "percent_on_the_guest": 0}, "lowest_empty_orbital": {"eV": 1.99, "percent_on_the_guest": 2}}}}, "HSE06": {"moments_and_shares": "Hirshfeld's and Voronoi's, in our DFT code", "by_charge": {"0": {"nearest_atoms_Å": {"Al": [2.62, 2.63, 2.63, 2.64], "As": [2.97, 2.97, 2.97, 2.97, 2.97, 2.97]}, "largest_move_of_a_host_atom_Å": 0.14, "the_cell's_moment_μB": 0, "highest_filled_orbital": {"eV": -0.16, "percent_on_the_guest": 0}, "lowest_empty_orbital": {"eV": 2.3, "percent_on_the_guest": 1}}}}, "DD-RSH-CAM": {"moments_and_shares": "Hirshfeld's and Voronoi's, in our DFT code", "by_charge": {"0": {"nearest_atoms_Å": {"Al": [2.61, 2.63, 2.63, 2.64], "As": [2.97, 2.97, 2.97, 2.97, 2.97, 2.97]}, "largest_move_of_a_host_atom_Å": 0.13, "the_cell's_moment_μB": 0, "highest_filled_orbital": {"eV": -0.17, "percent_on_the_guest": 0}, "lowest_empty_orbital": {"eV": 2.41, "percent_on_the_guest": 1}}}}}, "structure": {"host": {"relaxed_in": "r²SCAN", "relaxed_by": "our DFT code", "cell": {"a": 11.485}, "sites": [["Al", "16e", 0.13, 0.13, 0.13], ["Al", "16e", 0.6246, 0.6246, 0.6246], ["Sb", "4a", 0, 0, 0], ["As", "4b", 0.5, 0.5, 0.5], ["As", "24g", 0.5005, 0.25, 0.25]], "starting_structure": "an ordered model of a disordered alloy, made by putting other elements into a structure from the Materials Project or the Crystallography Open Database and relaxing it with the learned potential PET-OMat"}, "defect_in_r²SCAN": {"supercell_vectors_Å": [[0.0, 11.485, 0.0], [-11.485, 0.0, 0.0], [0.0, 0.0, 11.485]], "the_16_nearest_atoms_from_the_guest_by_charge_Å": {"0": [["Al", 1.52, 1.5, -1.51], ["Al", -1.52, 1.5, 1.53], ["Al", -1.53, -1.54, -1.51], ["Al", 1.51, -1.54, 1.53], ["As", 0.0, 2.95, 0.01], ["As", 0.0, -0.03, -2.96], ["As", -2.97, -0.02, 0.01], ["As", 2.96, -0.02, 0.01], ["As", -0.01, -0.02, 2.97], ["As", -0.01, -2.98, 0.02], ["Al", -1.39, 4.39, -1.38], ["Al", -1.39, 1.36, -4.39], ["Al", 1.38, 4.39, 1.4], ["Al", -4.41, 1.36, -1.37], ["Al", 4.4, 1.36, 1.4], ["Al", 4.4, -1.41, -1.37]]}}}, "notes": {"on all the methods": ["Charges from +2 to −2 were calculated, in a supercell of 64 atoms whose images lie 11.5 Å apart. There, at one mean-value k-point, away from Γ, VASP relaxed 56 defect structures with PBEsol, and then, with r²SCAN, the best at each charge that the defect held. A relaxation stops, often at its first step in the second functional, once it is predicted to gain under 4 meV more in the first or 8 meV in the second (16 after its first step), and that gain is counted. One that runs out of steps may have up to 50 meV left. The size correction (after Kumagai and Oba) uses a static permittivity of 10.5. Of the structures in PBEsol, 24 began from random places, at a charge of 0. An earlier best structure at each such charge was also relaxed further in PBEsol, towards a tolerance of 0.2 meV. Where PBEsol left other forms near the best there, the lowest few were relaxed in r²SCAN too. That stage found no clearly lower state that is counted.", "Only its likeliest places and some random ones were calculated, so a lower one may have been missed.", "A guest that takes a host atom's site, and leaves that atom between the others, can count as this defect too, but the search often misses such forms. The values aren't compared with those of the two as separate defects, which may cost less.", "Only the nearest neighbours are listed, so longer bonds may be left out.", "Every value leaves out spin–orbit coupling, which in r²SCAN narrows the host's gap by 0.13 eV (9%).", "The host was relaxed with its symmetry kept. On a coarser k-mesh that both codes took, VASP's gap with the supercell's PAW files differs from our DFT code's in HSE06 by +0.020 eV (+1.2%), and in DD-RSH-CAM by +0.085 eV (+4.8%). The conduction-band bottom is set by our DFT code's gap, so depths below it from VASP's cells would change by as much against VASP's own.", "DD-RSH-CAM's share of exact exchange comes from the electronic permittivity in r²SCAN, and wasn't made self-consistent. Fitted to the screening in the random-phase approximation on r²SCAN's bands, its inverse range is 1.18 Å⁻¹.", "The search can still miss a lower structure. In 91 settled defects of a random sample, twelve further random starting structures at each charge that they held lowered the least energy at some Fermi level by over 0.1 eV in 11, in r²SCAN's first supercell. The median of those falls was 0.4 eV (17% of the gap), and the largest 1.9 eV. Counting unstable charges too, 27 of 424 states fell by over 0.1 eV. This record's search had one more round than was tested there, and how often that still misses a structure wasn't measured.", "To scale any error here, 0.1 eV is 6% of this crystal's gap in HSE06. The tests and other runs of ours that the methods' notes cite mostly used earlier builds of the programs."], "on r²SCAN": ["Aligned by the mean electrostatic potential, HSE06's valence-band top lies 0.25 eV below r²SCAN's, and its conduction-band bottom 0.03 eV above r²SCAN's, whose gap is 1.37 eV with the supercell's settings. Unless it is said below, a deep level stays put while those edges move, so its depth changes by that edge's shift.", "With r²SCAN, VASP also relaxed the states that are stable or nearly so in a larger supercell, of 128 atoms whose images lie 16.2 Å apart, and corrected them likewise. That changed their energies by +0.01 eV at 0. In that cell they and the perfect crystal were last relaxed with four k-points in place of one, which by itself changed their energies by up to 0.01 eV. The results include those changes, while the structures are the first cell's. Any other charge takes the change of the nearest one that was repeated. Counting from the valence-band top, the first cell alone gave no level in the gap.", "The defect is neutral at every Fermi level, with no level in the gap.", "At a charge of 0, it has 4 Al at 2.62 to 2.65 Å and 6 As at 2.95 to 2.99 Å.", "The chemical potentials rest on energies at 0 K in r²SCAN, by our DFT code, of the elements, the host and any competing phases, each relaxed within its symmetry and searched for lower magnetic states in small cells. Those phases were picked from lists of known and predicted crystals by earlier calculations and learned potentials' estimates, so one may have been missed. Unmeasured cells that seem to be only the host with a little of the guest weren't counted."], "on HSE06": ["Our DFT code then relaxed the perfect cell and one of the defect's structures in HSE06, on the same lattice. The perfect cell's atoms moved by up to 0.01 Å, which gained 0.00 eV, and the defect's structures were given the same moves beforehand. The valence-band top and the gap of 1.66 eV are HSE06's by our DFT code for the crystal's own cell, whose atoms were relaxed likewise, but on a k-mesh and with its symmetry kept. That widened the gap by 0.01 eV.", "At each structure's end our DFT code searched for a lower electronic state, with the net spin free. The atoms were held in that search, so it can miss a state that is lower only once they have moved. For the states that count it found none more than 0.03 eV lower.", "With r²SCAN, VASP also relaxed the states that are stable or nearly so in a larger supercell, of 128 atoms whose images lie 16.2 Å apart, and corrected them likewise. That changed their energies by +0.01 eV at 0. In that cell they and the perfect crystal were last relaxed with four k-points in place of one, which by itself changed their energies by up to 0.01 eV. HSE06 wasn't run in that cell, and its energies at those charges are given the same changes. Any other charge takes the change of the nearest one that was repeated.", "The defect is neutral at every Fermi level, with no level found in the gap. No positive state was found to be stable in the gap. No negative state was found to be stable in the gap.", "Counting from the valence-band top, the study from r²SCAN's energies, in HSE06's gap of 1.65 eV on r²SCAN's structure, has no level in the gap.", "At a charge of 0, it has 4 Al at 2.63 Å and 6 As at 2.97 Å.", "The defect's own relaxation in HSE06 gained 0.01 eV at 0."], "on DD-RSH-CAM": ["Our DFT code then relaxed the perfect cell and one of the defect's structures in DD-RSH-CAM, on the same lattice. The perfect cell's atoms moved by up to 0.01 Å, which gained 0.00 eV, and the defect's structures were given the same moves beforehand. The valence-band top and the gap of 1.78 eV are DD-RSH-CAM's by our DFT code for the crystal's own cell, whose atoms were relaxed likewise, but on a k-mesh and with its symmetry kept. That hardly changed the gap. DD-RSH-CAM's share of exact exchange falls from 100% at short range to 12% at long range, which is the inverse of the crystal's electronic permittivity, and is half way between at 0.4 Å.", "At each structure's end our DFT code searched for a lower electronic state, with the net spin free. The atoms were held in that search, so it can miss a state that is lower only once they have moved. For the states that count it found none more than 0.03 eV lower.", "With r²SCAN, VASP also relaxed the states that are stable or nearly so in a larger supercell, of 128 atoms whose images lie 16.2 Å apart, and corrected them likewise. That changed their energies by +0.01 eV at 0. In that cell they and the perfect crystal were last relaxed with four k-points in place of one, which by itself changed their energies by up to 0.01 eV. DD-RSH-CAM wasn't run in that cell, and its energies at those charges are given the same changes. Any other charge takes the change of the nearest one that was repeated.", "The defect is neutral at every Fermi level, with no level found in the gap. No positive state was found to be stable in the gap. No negative state was found to be stable in the gap.", "Counting from the valence-band top, the study from r²SCAN's energies, in HSE06's gap of 1.7 eV, has no level in the gap.", "At a charge of 0, it has 4 Al at 2.63 Å and 6 As at 2.97 Å.", "The defect's own relaxation in DD-RSH-CAM gained 0.01 eV at 0."]}, "run_times": ["HSE06 single point, with a search for lower states, in our DFT code (64 atoms): 145 s on 8 vCPUs (AMD EPYC).", "HSE06 relaxation, with a search for lower states, in our DFT code, 2 runs (64 to 65 atoms): 131 to 215 s each on 8 vCPUs (AMD EPYC, Intel Xeon).", "HSE06 band edges of the host in our DFT code, 2 runs (16 atoms): 30 to 36 s each on 16 vCPUs (Intel Xeon).", "HSE06 relaxation of the host's own cell in our DFT code (16 atoms): 30 s on 8 vCPUs (AMD EPYC).", "DD-RSH-CAM single point, with a search for lower states, in our DFT code (64 atoms): 316 s on 8 vCPUs (Intel Xeon).", "DD-RSH-CAM relaxation, with a search for lower states, in our DFT code, 2 runs (64 to 65 atoms): 217 to 550 s each on 8 vCPUs (Intel Xeon).", "DD-RSH-CAM band edges of the host in our DFT code (16 atoms): 49 s on 16 vCPUs (Intel Xeon).", "DD-RSH-CAM relaxation of the host's own cell in our DFT code (16 atoms): 45 s on 8 vCPUs (AMD EPYC).", "HSE06 single point of a reference in our DFT code (1 atoms): 5 s on 8 vCPUs (AMD EPYC).", "r²SCAN single point, with a search for lower states, in our DFT code, 2 runs (64 to 65 atoms): 41 to 60 s each on 8 vCPUs (AMD EPYC, Intel Xeon).", "r²SCAN single point of a reference in our DFT code (1 atoms): 6 s on 8 vCPUs (Intel Xeon)."]}